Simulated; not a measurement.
{"formula": "Ca3BiN", "space_group": "Pm-3m", "property": "barrier to an ion's migration", "of": {"ion": "Ca", "charge": 2, "mechanism": "vacancy", "path": "the easiest"}, "method": {"name": "HSE06 in a supercell, on paths from nudged elastic bands in the learned potential PET-MAD", "program": "The DFT code, with UPET 0.3.1 and ASE 3.30 for the paths", "known_error": "In our tests on 21 barriers of charged defects in insulators, nearly all of them vacancies, HSE06 missed the measured one by 0.16 eV on average and was too low in 17, where r²SCAN missed by 0.13 eV."}, "notes": ["The barrier is the least energy, above the lowest form of one isolated vacancy, at which the hops that were found join into an endless path. The energy to make the vacancy, its binding to other defects, and zero-point motion are left out.", "The supercell has 80 atoms and repeats every 13.8 Å, with the crystal's lattice held. The vacancy is made by removing Ca²⁺, against a uniform background charge, so no polaron goes with it. The lattice is r²SCAN's, and HSE06's own could give another barrier. The potential has no notion of charge, so its own energies may be those of another charge.", "The potential's own figures, the neighbours at the saddle and the size corrections come from structures that the learned potential PET-MAD relaxed and DFT didn't. The potential was trained on r²SCAN, and has no notion of charge.", "Each energy has its own size correction, for the strain between the defect and its periodic copies, which the potential finds in a cell of 320 atoms.", "HSE06 samples the supercell's whole zone with a mesh of 4 k-points.", "The search follows a limited number of forms and hops, and can miss a lower path.", "Fixed settings of the search for hops, unless a run says otherwise: BFGS relaxes the defect's forms to 0.015 eV/Å or for 150 steps, whichever comes first. Each hop is first relaxed halfway along, in up to 5 of the roomiest ways past the atoms in between. Only hops that may bear on a barrier, and a few more, get a band, by one of those ways. Another way gets one only if its middle lies below that band's top, so a lower way can be missed. A band starts with 5 to 9 images between its ends, and has springs of 1 eV/Å² and the improved tangent. FIRE moves it to 0.3 eV/Å or for 25 steps, and then, with its top image climbing and looser limits for the others, to 0.04 eV/Å or for 80 steps. A band that passes a resting place is split there. A top image that hasn't settled is then moved on its own, by BFGS. A hop is given up if its ends relax to other places, if over 0.12 eV/Å is left on its top image, or if an atom jumps over 2.2 Å between images. In a larger cell BFGS relaxes each form and saddle to 0.01 eV/Å or for 110 steps, with a saddle kept from moving along its unstable mode, or along its band if none is found. It counts as lost there if its fastest atom's distance to one of its 4 nearest neighbours changes by over 0.3 Å. Any band still running 120 minutes into the search is stopped, and so is any relaxation at 180 minutes.", "Fixed settings of the denser bands in PET-MAD: up to 12 hops that still have no saddle, and may decide the easiest path or the barrier that was asked for, get such bands from two starts, and keep the lower. Those have 7 to 35 images between their ends, whatever number the run has set, and springs of 5 eV/Å². FIRE moves them whole for up to 250 steps, and only then do their top images climb, by BFGS. They are given up 220 minutes into the search, and in this potential the search's other two limits on time are 180 minutes longer than usual.", "Fixed settings of DFT's correction of a hop: it takes up to 10 quasi-Newton steps, which start from the potential's force constants and move no atom over 0.2 Å. They end once the next is predicted to change the energy by under 0.02 eV, or 0.06 after the last that is allowed, and that change is added. A saddle whose first forces reach 0.15 eV/Å (rms) is also tested by a step off it, if any step is left. HSE06 takes its own such steps after the semilocal functional's, from that one's geometry and force constants wherever it has settled the cell.", "The values leave out spin–orbit coupling.", "The remaining notes are on the crystal's structure and ground state.", "The ground state's two gaps alone don't show whether spin–orbit coupling has inverted the bands.", "Without spin–orbit coupling, the gap in r²SCAN of a compound of Pb, Bi or Po can be far wider than the real one, as it is in PbTe and Bi₂Te₃.", "With spin–orbit coupling a gap in r²SCAN is usually too narrow, unless the bands are inverted, so it needn't be nearer the real one than the gap without."], "caution": "Some of these results are doubtful; see the notes after them.", "values": {"barrier_eV": 0.9, "path_crosses_the_crystal": "in all three directions", "hops_calculated_in_DFT": [{"between": "two Ca sites", "length_Å": 3.45, "direction": "along ⟨110⟩", "saddle_above_the_lowest_form_eV": 0.9}], "neighbours_of_the_moving_ion": {"at_the_limiting_saddle": "1 N at 2.16 Å and 2 Bi at 3.08 Å", "nearest_other_atom_there": "Ca at 3.22 Å", "nearest_N_there_had_they_not_moved": "1.94 Å", "nearest_N_when_it_is_on_its_lattice_site": "2 at 2.44 Å"}, "size_correction_in_the_barrier_eV": 0.0, "by_the_learned_potential_alone": {"barrier_eV": 0.93, "energies_along_the_limiting_hop_without_size_correction_eV": [0.0, 0.22, 0.68, 0.93, 0.68, 0.23, 0.0], "limiting_hop_bows_by_Å": 0.2}}, "structure": {"cell": {"a": 4.885}, "sites": [["Ca", "3c", 0, 0.5, 0.5], ["Bi", "1a", 0, 0, 0], ["N", "1b", 0.5, 0.5, 0.5]], "relaxed_in": "r²SCAN", "starting_structure": "a measured one from the Crystallography Open Database"}, "ground_state": {"method": "r²SCAN", "program": "dft", "energy_above_hull_meV_per_atom": 0, "magnetic_order": "none"}, "notes_on_the_results": {"notes": ["For the vacancy and the saddle, DFT's energy is that of a structure which the potential relaxed and DFT didn't, since DFT's forces on it were already small.", "For comparison, r²SCAN by the DFT code puts the limiting saddle 0.90 eV above the same form of the vacancy, with the same correction for the cell's size, where HSE06 has 0.90. r²SCAN's forces were already small for the vacancy and the saddle, which it left as the potential had relaxed them.", "On the vacancy and the saddle as the potential had relaxed them, HSE06 found forces of 0.03 and 0.04 eV/Å (rms), for which the change from relaxing, under 0.02 eV, was only estimated.", "Of 3 candidate hops, the potential has a finished band for 1. The search dropped 1 of the 3 beforehand, for lying over about 5 eV halfway or for sliding to another resting place. Those with no finished band include one of 4.89 Å along ⟨100⟩, whose roughly relaxed middle lies at 3.57 eV.", "In the supercell the potential has 0.93 eV for the saddle that limits its own easiest path, and on the same structures, with no atom moved, a second potential, PET-OMat, has 0.89 eV."]}, "run_times": {"this_property": ["HSE06 single point (5 atoms, 5×5×5 k-mesh): 6 s on 16 vCPUs (Intel Xeon).", "HSE06 single point, 2 runs (79 atoms, 4 k-points, charged cell): 97 s to 2.4 min each on 32 vCPUs (Intel Xeon).", "The learned potential PET-MAD, relaxations and nudged elastic bands for a vacancy's hops, then single points of the smaller cell in PET-OMat (79 atoms, at least 1 path, minima and saddles relaxed again with 319 atoms): 2.6 min on 16 vCPUs (AMD EPYC).", "The learned potential PET-MAD, finite-difference Hessian to precondition DFT's steps, 2 runs (79 atoms): 1.7 to 1.8 min each on 4 vCPUs (AMD EPYC).", "r²SCAN single point (79 atoms, 4 k-points, charged cell): 78 s on 4 vCPUs (Intel Xeon).", "r²SCAN single point (79 atoms, 4 k-points, charged cell): 27 s on 16 vCPUs (Intel Xeon).", "Together these used 3.3 vCPU-hours."]}}